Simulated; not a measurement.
{"formula": "Sr3CeNp2N6", "space_group": "C2/m", "property": "refractive index and optical absorption", "method": {"name": "r²SCAN by independent particles, moved to HSE06's gap, without excitons, local fields, phonons or spin–orbit coupling", "program": "dft", "known_error": "We have no test on magnets, and in our tests on 54 other crystals with direct gaps over 1.2 eV, it missed the refractive index measured below the gap by 3% on average."}, "notes": ["Spin–orbit coupling, which is left out, splits a partly filled f shell, and may change the gap and this spectrum markedly.", "The onsets share the error of HSE06's gap. We have no test on such magnets, and in our tests on four magnetic dioxides of actinides HSE06 missed the measured gap by 0.3 eV on average.", "The remaining notes are on the crystal's structure and ground state.", "A partly filled 5f shell has several states in r²SCAN, and a calculation can end in one that is up to 0.1 eV per atom above the lowest, with another gap and another ranking of the magnetic orders.", "The ground state's moments on neptunium are the spins alone, without the orbital moments that spin–orbit coupling brings. The real moments on neptunium, and their order, may be quite different, or they may vanish.", "r²SCAN puts the filled 5f levels of neptunium too high and the empty ones too low, so the real gap may be much wider than r²SCAN's.", "The ground state's two gaps alone don't show whether spin–orbit coupling has inverted the bands.", "With spin–orbit coupling a gap in r²SCAN is usually too narrow, unless the bands are inverted, so it needn't be nearer the real one than the gap without.", "r²SCAN can choose the wrong magnetic order, or give one to a crystal that really has none."], "caution": "Some of these results are doubtful; see the notes after them.", "values": {"refractive_index_at_long_wavelengths": 2.92, "electronic_permittivity": 8.51, "refractive_index_at_589_nm": 2.48, "refractive_index_at_589_nm_by_polarisation": {"nearly perpendicular to the ab plane": 2.42, "at 34° from a": 2.46, "at 33° from b": 2.55}, "birefringence_at_long_wavelengths": 0.349, "birefringence_at_589_nm": 0.128, "abbe_number": null, "onset_of_direct_absorption_at_1_per_μm_eV": 1.2, "onset_above_band_gap_eV": 0.02, "onset_of_direct_absorption_at_10_per_μm_eV": 1.45, "direct_absorption_at_589_nm_per_μm": 17, "efficiency_of_an_ideal_solar_cell_0.5_μm_thick_by_direct_absorption_percent": 32.6}, "structure": {"cell": {"a": 15.858, "b": 3.615, "c": 7.286, "beta": 103.98}, "sites": [["Sr", "2a", 0, 0, 0], ["Sr", "4i", 0.3333, 0, 0.6668], ["Ce", "2c", 0, 0, 0.5], ["Np", "4i", 0.3331, 0, 0.1664], ["N", "4i", 0.1584, 0, 0.6114], ["N", "4i", 0.1775, 0, 0.058], ["N", "4i", 0.488, 0, 0.2708]], "relaxed_in": "r²SCAN", "starting_structure": "a calculated one from the Alexandria database"}, "ground_state": {"method": "r²SCAN", "program": "dft", "energy_above_hull_meV_per_atom": 3, "magnetic_order": "antiferromagnetic"}, "notes_on_the_results": {"notes": ["Every transition is moved up by 0.81 eV, which makes the least direct gap 1.19 eV, as in HSE06. That is also its band gap.", "The transition across r²SCAN's least direct gap is weak: its Kane energy 2|p|²/m is 0.20 eV, as a mean over polarisations. No transition at that point up to 3.0 eV higher has a mean Kane energy of 1 eV.", "Some polarisation reaches 1 per μm at 1.19 eV, and at 1.36 eV all of them do, a spread of 0.18 eV. The first polarisation lies at 56° from b and the last at 40° from b, 89° apart.", "Up to 8 eV, the mean ε₂, smoothed by 0.1 eV, has peaks of 5.8 at 1.8 eV, 5.7 at 3.6 eV and 6.1 at 5.4 eV.", "Light of 589 nm lies above the direct gap, so the index there is the real part of a complex one, which we haven't tested and which can change fast with the wavelength. The mean index rises by 0.0513 from 656 to 486 nm, for an Abbe number of 28.6, which doesn't count, since the crystal absorbs at or near those wavelengths.", "Sunlight (AM1.5G) offers 40.7 mA/cm² above the band gap of 1.19 eV, of which a film 500 nm thick on a mirror, with no reflection at its front, absorbs 39.7. With only the radiative loss of a perfect absorber with that gap, a film's efficiency would be 32.6%. That is as uncertain as the absorption near the edge.", "The shift exceeds the gap that it corrects, so the strength of the absorption near the edge is uncertain. Where that absorption is strong, the index is uncertain too, even at long wavelengths. In a magnet one shift for all transitions is crude, and those within an ion's own shell, which colour many such crystals, are missing. Its magnetic order, with its orbitals, has less symmetry than the given structure, and so adds to any difference between polarisations. Domains, or warmth, would average that part out. With Np, spin–orbit coupling could lower the edge by anything from almost nothing to about 1.2 eV, and no value from this spectrum is corrected for that. If p, d or f levels of Np form a band edge, spin–orbit coupling mixes them, which can brighten a weak or forbidden transition, though not one that parity forbids, and can shrink the spread between polarisations. r²SCAN misplaces the f levels of Ce and Np, so the transitions from or to them are unreliable.", "The remaining notes are on the crystal's structure and ground state.", "Against the structure on which the magnetic orders were first compared, the lowest one's relaxation shifts atoms by up to 0.05 Å."]}, "run_times": {"this_property": ["HSE06 single point with band energies, 2 runs (24 atoms, 18 k-points, bands at 6 k-points, spin-polarised): 22 to 41 min each on 16 vCPUs.", "PBEsol+U single point, 2 runs (24 atoms, 8 k-points, spin-polarised): 29 s to 7.9 min each on 4 vCPUs (Intel Xeon).", "PBEsol+U search for the lowest filling of the orbitals (24 atoms, 8 k-points, spin-polarised, light settings): 5.8 min on 4 vCPUs (Intel Xeon).", "r²SCAN single point with independent-particle optics, with its SCF unconverged, 2 runs (24 atoms, 96 k-points, 184 empty bands, spin-polarised): 3.2 to 4.5 min each on 16 vCPUs (AMD EPYC).", "r²SCAN single point with independent-particle optics (24 atoms, 96 k-points, 184 empty bands, k·p interpolation between the k-points, spin-polarised): 79 min on 32 vCPUs (Intel Xeon).", "r²SCAN single point with independent-particle optics (24 atoms, 96 k-points, 1 k-point for the optics, 131 empty bands, spin-polarised): 34 min on 16 vCPUs (AMD EPYC).", "Together these used 71 vCPU-hours."]}}